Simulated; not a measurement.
{"formula": "C12H2AgCl2N4", "space_group": "P2/c", "property": "lattice thermal conductivity", "of": {"temperature_K": 300}, "method": {"name": "the phonons' Boltzmann equation with three-phonon, four-phonon and isotope scattering but none by electrons, and wave-like tunnelling between branches, on forces from r²SCAN+rVV10", "program": "The DFT code, phono3py 4.13 and FourPhonon 1.3, with our own scripts for the force constants", "known_error": "In our tests near 300 K, some in PBEsol, crystals that were too anharmonic for this method or had imaginary modes came out at 0.3 to 4 times the measured value."}, "notes": ["The supercells' electrons are smeared by 0.2 eV, which weakens any anomaly that comes from the Fermi surface.", "Wavevectors q are in the reciprocal axes of the conventional cell."], "caution": "Some of these results are doubtful; see the notes after them.", "structure": {"cell": {"a": 6.724, "b": 3.473, "c": 22.503, "beta": 90.69}, "sites": [["Ag", "2e", 0, 0.1103, 0.25], ["C", "4g", 0.2968, 0.3122, 0.651], ["C", "4g", 0.332, 0.3614, 0.5272], ["C", "4g", 0.3376, 0.3768, 0.4665], ["C", "4g", 0.3821, 0.4492, 0.3299], ["C", "4g", 0.4747, 0.4517, 0.6268], ["C", "4g", 0.4932, 0.4815, 0.564], ["N", "4g", 0.1491, 0.2035, 0.6714], ["N", "4g", 0.2752, 0.3792, 0.2905], ["H", "4g", 0.1986, 0.2526, 0.5478], ["Cl", "4g", 0.1313, 0.2191, 0.4273]], "relaxed_in": "r²SCAN+rVV10", "starting_structure": "a measured one from the Crystallography Open Database"}, "values": {"conductivity_W_per_m_K": null}, "ground_state": {"method": "r²SCAN+rVV10", "program": "dft", "energy_above_hull_meV_per_atom": 454, "magnetic_order": "none"}, "notes_on_the_results": {"notes": ["The conductivity isn't settled, since the calculation gives its phonons a mean width of 13.4% of their frequencies, which is too wide for the method, whose limit is 8%. That width may be the method's error, since the crystal has stiff bonds, with phonons up to 3191 cm⁻¹, and where such bonds swing, as in a molecular ion, this method can overstate four-phonon scattering. Without four-phonon scattering, whose calculated rates are unsure once they are so high, the mean width would be 4.3%. The fitted force constants give no imaginary phonon.", "The solution itself came to 0.82 W/(m K), as a mean over directions. That and the figures below may be far off, and count as no values. In our tests, crystals that were too anharmonic mostly came out at 0.4 to 0.9 times their measured conductivities, but CuI at 4 times. The force constants were fitted to the forces in 70 randomly displaced supercells, without the long-range forces of Born charges, which need a gap.", "By direction, the solution came to 0.95 W/(m K) along a, 0.47 along b and 1.04 along c, and its principal values are 0.47, 0.91 and 1.08. The lowest lies along b.", "In r²SCAN+rVV10 the crystal has no gap, or one of under 0.1 eV. Heat that electrons carry, which is most of a good metal's, is left out, and so is their scattering of phonons. In our test, InAs, InSb and black phosphorus, whose calculated gaps are under 0.1 eV, came within 13% of their measured conductivities. Cu, TiC and θ-TaN came within 15% of the lattice's part in published calculations that have that scattering, but W was 4 times as high. Al was about 2 to 3.5 times as high as published even without it. TiN, HfN, TaC and NbC, which were checked for their high values, were 4 to 9 times as high as published lattice parts.", "The heat capacity is 1.81 MJ/(m³ K). In displacements as large as classical thermal motion's, the cubic forces are 14% of the harmonic ones. The strongest bonds set that figure, which says little of a loosely held atom. Over all the modes, most of which carry little heat, the phonons' widths are on average 13.4% of their frequencies, and would be 4.3% without four-phonon scattering. Four-phonon collisions make 39% of the scattering of those that carry the heat.", "Half of the heat is carried by phonons below 41 cm⁻¹, and nine tenths below 117, in a spectrum that reaches 3191 and whose widest gap runs from 2252 to 3189. Half is carried by free paths of over 2.7 nm, in modes that hold 1.6% of the heat capacity. Half is carried by phonons that are faster than 1.6 km/s, and half by those that live longer than 1.8 ps. These medians follow whichever modes still carry the heat, so more scattering can raise them. Those figures are of the mean over directions. In the worst one, half of the heat is carried by modes that hold 2.1% of the heat capacity, and the carriers' velocities have a median component that way of 1.5 km/s, and their lifetimes a median of 0.72 ps. In the best, those are 0.63%, 1.2 km/s and 2.2 ps.", "By frequency, in steps of 20 cm⁻¹ from zero, the shares of the heat are 14, 35, 20, 8, 7, 7 and 4%, with 5% above 140. By branch, counted from the lowest at each wavevector, the first 6 carry 20, 7, 14, 5, 11 and 9%, and the other 120 together 35%.", "These are the 8 modes with the largest shares of the heat on this mesh of 105 wavevectors, each with its number of equivalent wavevectors, its frequency, speed and lifetime, and their joint share: branch 1 at q = (0, 0, 1/3), ×2, 7 cm⁻¹, 1.4 km/s, 100 ps, 7.1%; branch 1 at q = (0, 1/7, 0), ×2, 20 cm⁻¹, 1.6 km/s, 9.3 ps, 3.5%; branch 5 at q = (0, 0, 1/3), ×2, 27 cm⁻¹, 4.4 km/s, 4.7 ps, 3.1%; branch 1 at q = (1/5, 0, −1/3), ×2, 22 cm⁻¹, 1.9 km/s, 8.4 ps, 2.8%; branch 3 at q = (0, 1/7, 1/3), ×4, 31 cm⁻¹, 1.8 km/s, 2.9 ps, 2.4%; branch 3 at q = (1/5, 0, −1/3), ×2, 27 cm⁻¹, 1.8 km/s, 7.3 ps, 2.2%; branch 3 at q = (1/5, 0, 1/3), ×2, 28 cm⁻¹, 2.2 km/s, 5.2 ps, 2.1%; branch 6 at q = (0, 1/7, 0), ×2, 52 cm⁻¹, 3.0 km/s, 1.4 ps, 2.0%. The modes nearest Γ also stand for the longer waves that the mesh misses, so their shares, and those of the lowest frequencies, depend on the mesh. The four-phonon rates are sampled at random, so the lifetime and share of a mode that is scattered mostly that way can be far off.", "It would be 31% higher without four-phonon scattering, the same with one isotope of each element, and the same by relaxation times, which treat every collision as resisting the flow. Tunnelling between modes gives 65% of it, or 0.53 W/(m K), which is left out of the shares of the heat above. Our own correction for the longest sound waves, which phono3py's mesh samples poorly, gives 2% of the conductivity. In grains of 100 nm, whose walls scatter every phonon, it is 0.80 W/(m K), or 98% as much. That includes 0.53 W/(m K) of tunnelling, which was calculated again with the walls' scattering added to the modes' widths. Of the heat in those grains, tunnelling aside, half is carried below 44 cm⁻¹ and nine tenths below 118, and the lowest three branches carry 37%. With tunnelling, the conductivity within such a grain is 0.93 W/(m K) along a, 0.46 along b and 1.01 along c. Tunnelling isn't calculated again for the mean values without four-phonon scattering and with one isotope of each element, but is held at 0.53 W/(m K).", "By the fitted force constants, the lowest optical mode at Γ is 24 cm⁻¹, with 43% of its kinetic energy on Ag, 29% on C and 21% on Cl; and the lowest mode of the waves that double the cell, at q = (0, 0, 1/2), is 10 cm⁻¹, moving the atoms mostly along b, with 44% of its kinetic energy on Ag, 29% on C, 14% on N and 13% on Cl. Under 40 cm⁻¹ the fit can be off by tens of cm⁻¹, and can hide a weak instability. A mode can be low because its atoms are heavy, so these shares needn't show which atom is held most loosely.", "At 300 K its phonons are strongly damped. Heat then also shifts their frequencies, which is left out, and can change the value by a third or more. The widths and the four-phonon share may be too high, and the conductivity too low, since the crystal has stiff bonds, with phonons up to 3191 cm⁻¹, and where such bonds swing, as in a molecular ion, this method can overstate four-phonon scattering. Hydrogen's zero-point motion is large, and its effect on the force constants is left out. In our test, r²SCAN gave LiH 1.5 times its measured conductivity, and NaH 3 times a pressed pellet's.", "In its harmonic spectrum, by frozen waves, a mode at Γ or on the zone's boundary is too soft, beside the calculation's noise, to be sure of its frequency or that it's real.", "The remaining notes are on the crystal's structure and ground state.", "The ground state's Fermi level lies about 0.4 eV above a gap of about 0.3 eV, with 2 electrons between them for every 42 atoms, and about 0.4 eV below a gap of about 1.9 eV, with 2 holes between them for every 42 atoms. A functional without exact exchange, or a high symmetry, can spread out a carrier that the real crystal traps."]}, "run_times": {"this_property": ["Drawing of randomly displaced supercells: 7 s on 4 vCPUs (AMD EPYC).", "r²SCAN+rVV10 single point, 74 runs: from 34 s (126 atoms, 14 k-points) to 10 min (210 atoms, 16 k-points) on 16 vCPUs, summing to 2.1 h.", "phono3py and FourPhonon, phonon Boltzmann transport with three-phonon scattering and randomly sampled four-phonon processes, after a fit of force constants to given forces (42 atoms, 105 three-phonon q-points): 22 min on 16 vCPUs (AMD EPYC).", "Together these used 39 vCPU-hours."]}}